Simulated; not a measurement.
{"formula": "Rb4RhSbBr12", "space_group": "P4/mmm", "property": "Mössbauer parameters", "of": {"nucleus": "121Sb"}, "method": {"name": "r²SCAN+rVV10", "program": "dft", "known_error": "In our tests its isomer shifts missed 16 measured ones by 0.5 mm/s on average, and its quadrupole couplings missed 83 measured ones of various elements, three of them Sb's, by 10% in the median."}, "notes": ["The parameters are for atoms at rest. Velocities are for the γ ray of 37.13 keV. The coupling is eQVzz, for the ground level's tabulated quadrupole moment Q of −543 mb (Stone, IAEA, INDC(NDS)-0833, 2021).", "The hyperfine field rests on the calculated magnetic order, leaves out its orbital and dipolar parts, and isn't given as a value. At Sb in Pd₂MnSb it was 15% too large (Phys. Rev. C 13, OSTI 7362589).", "The isomer shift is against InSb, from the density at the nucleus by a straight line that is fitted to the measured shifts of 16 sites. In our tests that line put InSb itself at +0.47 mm/s, and not at zero. How well it ranks similar crystals hasn't been tested.", "Spin–orbit coupling is left out, which can move the gradients at and beside Sb. In our tests it moved some heavy elements' by next to nothing, and Bi's in Bi₂Se₃ by over half.", "The gradients are those of the magnetic state, whose order, uneven filling of the orbitals or slight distortion can give a site a gradient or an asymmetry that the structure's symmetry forbids.", "The remaining notes are on the crystal's structure and ground state.", "Without a U, r²SCAN+rVV10 can turn an insulating oxide or halide with moments into a metal.", "r²SCAN+rVV10 can give a metal moments that are too large, or that the real one lacks, and can choose the wrong order."], "caution": "Some of these results are doubtful; see the notes after them.", "structure": {"cell": {"a": 7.373, "c": 10.443}, "sites": [["Rb", "4i", 0, 0.5, 0.2281], ["Rh", "1a", 0, 0, 0], ["Sb", "1d", 0.5, 0.5, 0.5], ["Br", "2g", 0, 0, 0.2395], ["Br", "2h", 0.5, 0.5, 0.2512], ["Br", "4j", 0.2394, 0.2394, 0], ["Br", "4k", 0.2512, 0.2512, 0.5]], "relaxed_in": "r²SCAN+rVV10", "starting_structure": "a guess, made by putting other elements into another crystal's structure, and relaxing or resizing it with learned potentials"}, "values": {"sites": {"Sb": {"isomer_shift_mm_per_s": 0.96, "quadrupole_coupling_mm_per_s": -0.03, "contact_hyperfine_field_T": null}}}, "ground_state": {"method": "r²SCAN+rVV10", "program": "dft", "energy_above_hull_meV_per_atom": 0, "magnetic_order": "ferromagnetic", "kind_of_order_is_decided_in_this_method": false}, "notes_on_the_results": {"notes": ["At Sb, a coarser mesh of k-points changes the quadrupole coupling by 0.01 mm/s.", "So its gradient, in 10²¹ V/m², isn't given as a value: Vzz = +0.060 along c (towards a neighbouring Br) and η = 0.", "At Sb the calculation gives a contact hyperfine field of −3.0 T, counted as positive along the crystal's net spin moment.", "By Löwdin's projections, Sb's valence shell holds 1.48 s and 2.36 p electrons, of which the p orbital along the axis of Vzz holds 0.79 electrons, and the two across it 0.79 each on average. These counts move charge from anions to cations, so they compare only between sites with like neighbours, and to about 0.03 electron. In our tests an imbalance of under 0.2 electron followed the gradient poorly. In a few test crystals an s electron was worth about −19 mm/s of shift, and a p electron +1.", "The remaining notes are on the crystal's structure and ground state.", "The ground state's Fermi level lies about 0.6 eV below a gap of about 1.1 eV, with 2 holes between them for every 18 atoms.", "Spin–orbit coupling takes the ground state's density of states at the Fermi level from 0.20 to 0.29 per eV per atom."]}, "run_times": {"this_property": ["r²SCAN+rVV10 single point with electric field gradients, 2 runs (18 atoms, spin-polarised): 54 s (150 k-points) and 93 s (360 k-points) on 16 vCPUs (Intel Xeon).", "r²SCAN+rVV10 single point (18 atoms, 392 k-points, spin-polarised): 89 s on 16 vCPUs (Intel Xeon).", "Together these used 63 vCPU-minutes."]}}